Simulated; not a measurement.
{"material": "amorphous La₀.₈B₀.₂O₁.₅ on 4H-SiC", "family": "amorphous insulators on GaN and silicon carbide", "design": {"channel": "4H-SiC", "host": "La", "guest": "B", "share": 0.2, "nitrogen": 0}, "what": "one periodic stack of amorphous La₀.₈B₀.₂O₁.₅ and 4H-SiC(0001), with two interfaces", "formula": "La29B7C120H24O66Si120", "method": "Quenched from the melt with the learned potential PET-MAD, and partly relaxed in r²SCAN with the channel's inner planes held. The barriers use this stack's line-up, HSE06 edges for the channel, and dielectric-dependent PBE0 edges for the vibrating glass. The channel is two mirrored halves, whose backs are capped with hydrogen and face each other across a gap.", "check_against_measurements": {"summary": "Barriers for holes were compared with 18 photoemission values from three groups, mostly of simple oxides on GaN. A change of insulator within one group's values was 0.63 eV off, against 1.03 eV for predicting no change, but among the metal oxides alone it was hardly better than predicting no change. Barriers for electrons failed the same check (1.6 eV off, no better than no change), and oxynitrides, the interface's own dipole and the other properties are unchecked.", "properties": {"barrier for holes": {"bar": "missed, with an error in a change of 0.63 eV, where 0.5 was allowed and predicting no change gives 1.03", "least_change_taken_as_resolved": "0.65 eV"}}, "failed": {"barrier for electrons": "an error in a change of 1.63 eV, against a bar of 0.50 and 1.60 for predicting no change"}}, "caveats": ["The hybrid's gaps of these glasses can miss those of real films by about 2 eV either way. Silica's is 9.9 eV against a measured 8.9 (Afanas'ev and Stesmans, 2000), and MgO's barriers on GaN are 2.3 eV for holes and 0.1 for electrons, against a measured 1.2 and 2.8 (Supardan and colleagues, 2019)."], "caution": "Some of these results are doubtful; see the notes after them.", "quench_ps": 13.8, "barriers_ev": {"electrons": 0.627, "holes": 1.872}, "r2scan_gap_at_one_k_point_ev": 1.804, "largest_force_left_ev_angstrom": 0.202, "structure_from_learned_potential": {"lattice_angstrom": [[9.228, 5.328, 0.0], [-9.228, 5.328, 0.0], [0.0, 0.0, 45.724]], "sites_fractional": [["Si", 0.0041, 0.5005, 0.5999], ["Si", 0.1656, 0.8333, 0.6002], ["Si", 0.9982, 0.9976, 0.5981], ["Si", 0.1746, 0.3331, 0.5999], ["Si", 0.3376, 0.6661, 0.5999], ["Si", 0.3352, 0.1691, 0.5978], ["Si", 0.4989, 0.4957, 0.5986], ["Si", 0.6712, 0.8367, 0.5962], ["Si", 0.5009, 0.997, 0.6004], ["Si", 0.6649, 0.3282, 0.5999], ["Si", 0.8326, 0.6644, 0.6011], ["Si", 0.8362, 0.1607, 0.5989], ["C", 0.17, 0.6677, 0.5863], ["C", 0.3345, 0.0003, 0.5865], ["C", 0.1665, 0.1647, 0.5854], ["C", 0.3348, 0.4993, 0.5853], ["C", 0.5012, 0.8324, 0.5854], ["C", 0.5022, 0.3328, 0.5847], ["C", 0.6659, 0.6644, 0.5863], ["C", 0.8364, 0.0001, 0.5832], ["C", 0.6693, 0.1634, 0.5863], ["C", 0.8341, 0.4979, 0.5868], ["C", 0.9986, 0.831, 0.586], ["C", 0.0039, 0.3315, 0.5873], ["Si", 0.1672, 0.667, 0.5447], ["Si", 0.3335, 1.0, 0.5446], ["Si", 0.1663, 0.1663, 0.544], ["Si", 0.3332, 0.4999, 0.5441], ["Si", 0.4997, 0.8333, 0.5441], ["Si", 0.5006, 0.3334, 0.5438], ["Si", 0.6664, 0.6657, 0.5444], ["Si", 0.8339, 0.0004, 0.543], ["Si", 0.667, 0.1659, 0.5446], ["Si", 0.8335, 0.4998, 0.5449], ["Si", 0.9996, 0.8326, 0.5445], ["Si", 0.0008, 0.3331, 0.5448], ["C", 0.1667, 0.5, 0.5306], ["C", 0.3333, 0.8333, 0.5306], ["C", 0.1667, 1.0, 0.5306], ["C", 0.3333, 0.3333, 0.5306], ["C", 0.5, 0.6667, 0.5306], ["C", 0.5, 0.1667, 0.5306], ["C", 0.6667, 0.5, 0.5306], ["C", 0.8333, 0.8333, 0.5306], ["C", 0.6667, 1.0, 0.5306], ["C", 0.8333, 0.3333, 0.5306], ["C", 0.0, 0.6667, 0.5306], ["C", 0.0, 0.1667, 0.5306], ["Si", 0.1667, 0.5, 0.4892], ["Si", 0.3333, 0.8333, 0.4892], ["Si", 0.1667, 1.0, 0.4892], ["Si", 0.3333, 0.3333, 0.4892], ["Si", 0.5, 0.6667, 0.4892], ["Si", 0.5, 0.1667, 0.4892], ["Si", 0.6667, 0.5, 0.4892], ["Si", 0.8333, 0.8333, 0.4892], ["Si", 0.6667, 1.0, 0.4892], ["Si", 0.8333, 0.3333, 0.4892], ["Si", 0.0, 0.6667, 0.4892], ["Si", 0.0, 0.1667, 0.4892], ["C", 0.1667, 0.6667, 0.4754], ["C", 0.3333, 0.0, 0.4754], ["C", 0.1667, 0.1667, 0.4754], ["C", 0.3333, 0.5, 0.4754], ["C", 0.5, 0.8333, 0.4754], ["C", 0.5, 0.3333, 0.4754], ["C", 0.6667, 0.6667, 0.4754], ["C", 0.8333, 0.0, 0.4754], ["C", 0.6667, 0.1667, 0.4754], ["C", 0.8333, 0.5, 0.4754], ["C", 0.0, 0.8333, 0.4754], ["C", 0.0, 0.3333, 0.4754], ["Si", 0.1667, 0.6667, 0.4341], ["Si", 0.3333, 0.0, 0.4341], ["Si", 0.1667, 0.1667, 0.4341], ["Si", 0.3333, 0.5, 0.4341], ["Si", 0.5, 0.8333, 0.4341], ["Si", 0.5, 0.3333, 0.4341], ["Si", 0.6667, 0.6667, 0.4341], ["Si", 0.8333, 0.0, 0.4341], ["Si", 0.6667, 0.1667, 0.4341], ["Si", 0.8333, 0.5, 0.4341], ["Si", 0.0, 0.8333, 0.4341], ["Si", 0.0, 0.3333, 0.4341], ["C", 1.0, 0.5, 0.4205], ["C", 0.1667, 0.8333, 0.4205], ["C", 0.0, 0.0, 0.4205], ["C", 0.1667, 0.3333, 0.4205], ["C", 0.3333, 0.6667, 0.4205], ["C", 0.3333, 0.1667, 0.4205], ["C", 0.5, 0.5, 0.4205], ["C", 0.6667, 0.8333, 0.4205], ["C", 0.5, 1.0, 0.4205], ["C", 0.6667, 0.3333, 0.4205], ["C", 0.8333, 0.6667, 0.4205], ["C", 0.8333, 0.1667, 0.4205], ["Si", 1.0, 0.5, 0.3791], ["Si", 0.1667, 0.8333, 0.3791], ["Si", 0.0, 0.0, 0.3791], ["Si", 0.1667, 0.3333, 0.3791], ["Si", 0.3333, 0.6667, 0.3791], ["Si", 0.3333, 0.1667, 0.3791], ["Si", 0.5, 0.5, 0.3791], ["Si", 0.6667, 0.8333, 0.3791], ["Si", 0.5, 1.0, 0.3791], ["Si", 0.6667, 0.3333, 0.3791], ["Si", 0.8333, 0.6667, 0.3791], ["Si", 0.8333, 0.1667, 0.3791], ["C", 0.1667, 0.6667, 0.3653], ["C", 0.3333, 0.0, 0.3653], ["C", 0.1667, 0.1667, 0.3653], ["C", 0.3333, 0.5, 0.3653], ["C", 0.5, 0.8333, 0.3653], ["C", 0.5, 0.3333, 0.3653], ["C", 0.6667, 0.6667, 0.3653], ["C", 0.8333, 0.0, 0.3653], ["C", 0.6667, 0.1667, 0.3653], ["C", 0.8333, 0.5, 0.3653], ["C", 0.0, 0.8333, 0.3653], ["C", 0.0, 0.3333, 0.3653], ["H", 0.1667, 0.6667, 0.3419], ["H", 0.3333, 0.0, 0.3419], ["H", 0.1667, 0.1667, 0.3419], ["H", 0.3333, 0.5, 0.3419], ["H", 0.5, 0.8333, 0.3419], ["H", 0.5, 0.3333, 0.3419], ["H", 0.6667, 0.6667, 0.3419], ["H", 0.8333, 0.0, 0.3419], ["H", 0.6667, 0.1667, 0.3419], ["H", 0.8333, 0.5, 0.3419], ["H", 0.0, 0.8333, 0.3419], ["H", 0.0, 0.3333, 0.3419], ["Si", 0.0022, 0.5041, 0.9981], ["Si", 0.1686, 0.8367, 0.998], ["Si", 0.9976, 0.9959, 0.0], ["Si", 0.1675, 0.34, 0.9996], ["Si", 0.3356, 0.6728, 0.9998], ["Si", 0.3351, 0.1718, 0.9967], ["Si", 0.4973, 0.5062, 0.0008], ["Si", 0.6663, 0.8329, 0.0063], ["Si", 0.5061, 0.0044, 0.9986], ["Si", 0.6647, 0.337, 0.9987], ["Si", 0.8299, 0.6662, 0.9989], ["Si", 0.8359, 0.17, 0.9995], ["C", 0.1671, 0.6701, 0.013], ["C", 0.3367, 0.0045, 0.0117], ["C", 0.1663, 0.1682, 0.0121], ["C", 0.3319, 0.5045, 0.0145], ["C", 0.5005, 0.8375, 0.0148], ["C", 0.4986, 0.3368, 0.013], ["C", 0.6671, 0.6663, 0.0153], ["C", 0.8354, 0.0036, 0.0146], ["C", 0.6691, 0.1711, 0.013], ["C", 0.8336, 0.5014, 0.0126], ["C", 0.9996, 0.8315, 0.0133], ["C", 1.0, 0.3367, 0.0134], ["Si", 0.1663, 0.6671, 0.0544], ["Si", 0.334, 0.0011, 0.0539], ["Si", 0.1671, 0.1669, 0.0542], ["Si", 0.3326, 0.5005, 0.0552], ["Si", 0.4997, 0.8341, 0.0557], ["Si", 0.4993, 0.3333, 0.0545], ["Si", 0.667, 0.6663, 0.056], ["Si", 0.8338, 0.0008, 0.0557], ["Si", 0.667, 0.1678, 0.0546], ["Si", 0.8337, 0.5002, 0.0543], ["Si", 0.0003, 0.8326, 0.0546], ["Si", 0.9999, 0.3342, 0.0547], ["C", 0.1667, 0.5, 0.0687], ["C", 0.3333, 0.8333, 0.0687], ["C", 0.1667, 1.0, 0.0687], ["C", 0.3333, 0.3333, 0.0687], ["C", 0.5, 0.6667, 0.0687], ["C", 0.5, 0.1667, 0.0687], ["C", 0.6667, 0.5, 0.0687], ["C", 0.8333, 0.8333, 0.0687], ["C", 0.6667, 1.0, 0.0687], ["C", 0.8333, 0.3333, 0.0687], ["C", 0.0, 0.6667, 0.0687], ["C", 0.0, 0.1667, 0.0687], ["Si", 0.1667, 0.5, 0.1101], ["Si", 0.3333, 0.8333, 0.1101], ["Si", 0.1667, 1.0, 0.1101], ["Si", 0.3333, 0.3333, 0.1101], ["Si", 0.5, 0.6667, 0.1101], ["Si", 0.5, 0.1667, 0.1101], ["Si", 0.6667, 0.5, 0.1101], ["Si", 0.8333, 0.8333, 0.1101], ["Si", 0.6667, 1.0, 0.1101], ["Si", 0.8333, 0.3333, 0.1101], ["Si", 0.0, 0.6667, 0.1101], ["Si", 0.0, 0.1667, 0.1101], ["C", 0.1667, 0.6667, 0.1239], ["C", 0.3333, 0.0, 0.1239], ["C", 0.1667, 0.1667, 0.1239], ["C", 0.3333, 0.5, 0.1239], ["C", 0.5, 0.8333, 0.1239], ["C", 0.5, 0.3333, 0.1239], ["C", 0.6667, 0.6667, 0.1239], ["C", 0.8333, 0.0, 0.1239], ["C", 0.6667, 0.1667, 0.1239], ["C", 0.8333, 0.5, 0.1239], ["C", 0.0, 0.8333, 0.1239], ["C", 0.0, 0.3333, 0.1239], ["Si", 0.1667, 0.6667, 0.1652], ["Si", 0.3333, 0.0, 0.1652], ["Si", 0.1667, 0.1667, 0.1652], ["Si", 0.3333, 0.5, 0.1652], ["Si", 0.5, 0.8333, 0.1652], ["Si", 0.5, 0.3333, 0.1652], ["Si", 0.6667, 0.6667, 0.1652], ["Si", 0.8333, 0.0, 0.1652], ["Si", 0.6667, 0.1667, 0.1652], ["Si", 0.8333, 0.5, 0.1652], ["Si", 0.0, 0.8333, 0.1652], ["Si", 0.0, 0.3333, 0.1652], ["C", 1.0, 0.5, 0.1788], ["C", 0.1667, 0.8333, 0.1788], ["C", 0.0, 0.0, 0.1788], ["C", 0.1667, 0.3333, 0.1788], ["C", 0.3333, 0.6667, 0.1788], ["C", 0.3333, 0.1667, 0.1788], ["C", 0.5, 0.5, 0.1788], ["C", 0.6667, 0.8333, 0.1788], ["C", 0.5, 1.0, 0.1788], ["C", 0.6667, 0.3333, 0.1788], ["C", 0.8333, 0.6667, 0.1788], ["C", 0.8333, 0.1667, 0.1788], ["Si", 1.0, 0.5, 0.2203], ["Si", 0.1667, 0.8333, 0.2203], ["Si", 0.0, 0.0, 0.2203], ["Si", 0.1667, 0.3333, 0.2203], ["Si", 0.3333, 0.6667, 0.2203], ["Si", 0.3333, 0.1667, 0.2203], ["Si", 0.5, 0.5, 0.2203], ["Si", 0.6667, 0.8333, 0.2203], ["Si", 0.5, 1.0, 0.2203], ["Si", 0.6667, 0.3333, 0.2203], ["Si", 0.8333, 0.6667, 0.2203], ["Si", 0.8333, 0.1667, 0.2203], ["C", 0.1667, 0.6667, 0.2341], ["C", 0.3333, 0.0, 0.2341], ["C", 0.1667, 0.1667, 0.2341], ["C", 0.3333, 0.5, 0.2341], ["C", 0.5, 0.8333, 0.2341], ["C", 0.5, 0.3333, 0.2341], ["C", 0.6667, 0.6667, 0.2341], ["C", 0.8333, 0.0, 0.2341], ["C", 0.6667, 0.1667, 0.2341], ["C", 0.8333, 0.5, 0.2341], ["C", 0.0, 0.8333, 0.2341], ["C", 0.0, 0.3333, 0.2341], ["H", 0.1667, 0.6667, 0.2575], ["H", 0.3333, 0.0, 0.2575], ["H", 0.1667, 0.1667, 0.2575], ["H", 0.3333, 0.5, 0.2575], ["H", 0.5, 0.8333, 0.2575], ["H", 0.5, 0.3333, 0.2575], ["H", 0.6667, 0.6667, 0.2575], ["H", 0.8333, 0.0, 0.2575], ["H", 0.6667, 0.1667, 0.2575], ["H", 0.8333, 0.5, 0.2575], ["H", 0.0, 0.8333, 0.2575], ["H", 0.0, 0.3333, 0.2575], ["La", 0.2979, 0.6624, 0.7733], ["O", 0.3568, 0.3248, 0.6775], ["O", 0.8065, 0.5509, 0.8279], ["La", 0.2636, 0.4014, 0.8555], ["La", 0.827, 0.3369, 0.6674], ["La", 0.186, 0.6862, 0.6689], ["La", 0.6103, 0.2535, 0.8569], ["O", 0.1583, 0.8356, 0.6357], ["O", 0.6571, 0.3388, 0.963], ["O", 0.0676, 0.6525, 0.7618], ["O", 0.4989, 0.8321, 0.9096], ["O", 0.2208, 0.9088, 0.693], ["O", 0.3612, 0.4578, 0.7576], ["O", 0.5263, 0.0009, 0.9633], ["O", 0.3998, 0.8838, 0.7393], ["O", 0.396, 0.0226, 0.8661], ["La", 0.4357, 0.1001, 0.67], ["B", 0.5054, 0.7162, 0.8986], ["O", 0.0068, 0.5038, 0.9622], ["O", 0.3484, 0.6924, 0.9648], ["O", 0.5738, 0.92, 0.7021], ["La", 0.3625, 0.9541, 0.9244], ["O", 0.8101, 0.6613, 0.9636], ["La", 0.9228, 0.4253, 0.7402], ["O", 0.6777, 0.1497, 0.8965], ["B", 0.1991, 0.8613, 0.8071], ["La", 0.089, 0.1819, 0.6798], ["O", 0.7247, 0.4683, 0.7585], ["La", 0.8046, 0.0075, 0.7271], ["O", 0.6488, 0.309, 0.6351], ["La", 0.5003, 0.3992, 0.7958], ["O", 0.1117, 0.3857, 0.7671], ["O", 0.2287, 0.2878, 0.7956], ["O", 0.8284, 0.9649, 0.675], ["La", 0.1555, 0.986, 0.859], ["O", 0.6488, 0.6794, 0.8002], ["La", 0.9251, 0.7742, 0.679], ["O", 0.3388, 0.1985, 0.6338], ["O", 0.1804, 0.0042, 0.9083], ["La", 0.5502, 0.7115, 0.6703], ["O", 0.813, 0.9076, 0.7788], ["O", 0.0637, 0.1519, 0.8476], ["B", 0.6733, 0.8136, 0.7901], ["O", 0.9423, 0.7739, 0.8733], ["La", 0.6961, 0.6649, 0.8577], ["La", 0.5512, 0.4121, 0.7206], ["B", 0.4429, 0.8355, 0.7159], ["O", 0.0127, 0.4992, 0.6356], ["O", 0.9492, 0.2547, 0.7026], ["La", 0.9771, 0.7847, 0.9275], ["O", 0.825, 0.667, 0.6365], ["O", 0.337, 0.182, 0.9607], ["O", 0.4956, 0.9895, 0.6359], ["O", 0.3589, 0.6948, 0.7056], ["La", 0.7018, 0.9131, 0.9436], ["O", 0.8892, 0.9873, 0.9112], ["O", 0.3087, 0.3634, 0.905], ["O", 0.6066, 0.6806, 0.9081], ["O", 0.8429, 0.1331, 0.6355], ["La", 0.2081, 0.9621, 0.7423], ["O", 0.7505, 0.4639, 0.8943], ["La", 0.8819, 0.6838, 0.7873], ["O", 0.1508, 0.7776, 0.8319], ["La", 0.9875, 0.5768, 0.8651], ["La", 0.8193, 0.3269, 0.9298], ["O", 0.9556, 0.5633, 0.6944], ["O", 0.1697, 0.8424, 0.9623], ["La", 0.4335, 0.8275, 0.8441], ["B", 0.2334, 0.3722, 0.7724], ["O", 0.4883, 0.4165, 0.8463], ["O", 0.6698, 0.8694, 0.8515], ["O", 0.6342, 0.2766, 0.699], ["B", 0.8308, 0.9895, 0.6447], ["La", 0.5342, 0.4283, 0.9293], ["O", 0.4768, 0.4722, 0.6349], ["O", 0.5278, 0.2132, 0.8096], ["O", 0.1182, 0.9178, 0.7955], ["O", 0.3302, 0.8918, 0.7954], ["O", 0.6907, 0.6597, 0.7002], ["La", 0.1257, 0.1669, 0.9321], ["O", 0.8368, 0.1577, 0.9637], ["O", 0.0275, 0.0067, 0.7181], ["O", 0.8022, 0.1765, 0.7594], ["La", 0.8379, 0.0933, 0.8723], ["O", 0.9715, 0.9977, 0.6343], ["O", 0.1486, 0.7103, 0.9038], ["La", 0.9523, 0.1669, 0.8002], ["O", 0.3511, 0.6667, 0.6357], ["O", 0.5666, 0.8505, 0.7887], ["B", 0.3546, 0.3391, 0.6463], ["O", 0.2926, 0.5971, 0.8215], ["O", 0.1697, 0.3548, 0.9642], ["La", 0.2144, 0.5473, 0.9283], ["O", 0.4131, 0.1803, 0.7475], ["O", 0.0185, 0.3843, 0.8935], ["O", 0.8065, 0.2088, 0.8296], ["O", 0.4027, 0.6347, 0.878], ["O", 0.4977, 0.53, 0.966], ["La", 0.5592, 0.0934, 0.7737], ["O", 0.2095, 0.3329, 0.636], ["O", 0.6995, 0.867, 0.6318], ["O", 0.9765, 0.9765, 0.9648]]}, "structure_after_r2scan": {"lattice_angstrom": [[9.228, 5.328, 0.0], [-9.228, 5.328, 0.0], [0.0, 0.0, 45.724]], "sites_fractional": [["Si", 0.0054, 0.5033, 0.5994], ["Si", 0.1646, 0.8341, 0.6008], ["Si", 0.9977, 0.9994, 0.5984], ["Si", 0.1735, 0.3343, 0.6001], ["Si", 0.337, 0.6674, 0.6001], ["Si", 0.3345, 0.1709, 0.598], ["Si", 0.4981, 0.4972, 0.5986], ["Si", 0.6715, 0.8389, 0.597], ["Si", 0.5006, 0.9981, 0.6008], ["Si", 0.6627, 0.3285, 0.5994], ["Si", 0.8315, 0.6645, 0.601], ["Si", 0.8354, 0.163, 0.599], ["C", 0.1707, 0.6701, 0.5861], ["C", 0.3338, 0.0015, 0.587], ["C", 0.1656, 0.1656, 0.5855], ["C", 0.334, 0.5006, 0.5853], ["C", 0.5014, 0.8336, 0.5857], ["C", 0.501, 0.3343, 0.5845], ["C", 0.6656, 0.6662, 0.5866], ["C", 0.836, 0.0016, 0.5835], ["C", 0.6683, 0.1642, 0.5861], ["C", 0.8335, 0.4986, 0.5867], ["C", 0.998, 0.8323, 0.5863], ["C", 0.0035, 0.333, 0.5872], ["Si", 0.1676, 0.6676, 0.5447], ["Si", 0.3333, 0.0002, 0.5449], ["Si", 0.1661, 0.1663, 0.5442], ["Si", 0.3331, 0.5001, 0.5443], ["Si", 0.4998, 0.8334, 0.5444], ["Si", 0.5003, 0.3336, 0.5438], ["Si", 0.6662, 0.666, 0.5446], ["Si", 0.8338, 0.0005, 0.5433], ["Si", 0.6669, 0.1659, 0.5447], ["Si", 0.8333, 0.4999, 0.545], ["Si", 0.9996, 0.8328, 0.5447], ["Si", 0.0008, 0.3331, 0.5448], ["C", 0.1667, 0.5, 0.5306], ["C", 0.3333, 0.8333, 0.5306], ["C", 0.1667, 1.0, 0.5306], ["C", 0.3333, 0.3333, 0.5306], ["C", 0.5, 0.6667, 0.5306], ["C", 0.5, 0.1667, 0.5306], ["C", 0.6667, 0.5, 0.5306], ["C", 0.8333, 0.8333, 0.5306], ["C", 0.6667, 1.0, 0.5306], ["C", 0.8333, 0.3333, 0.5306], ["C", 0.0, 0.6667, 0.5306], ["C", 0.0, 0.1667, 0.5306], ["Si", 0.1667, 0.5, 0.4892], ["Si", 0.3333, 0.8333, 0.4892], ["Si", 0.1667, 1.0, 0.4892], ["Si", 0.3333, 0.3333, 0.4892], ["Si", 0.5, 0.6667, 0.4892], ["Si", 0.5, 0.1667, 0.4892], ["Si", 0.6667, 0.5, 0.4892], ["Si", 0.8333, 0.8333, 0.4892], ["Si", 0.6667, 1.0, 0.4892], ["Si", 0.8333, 0.3333, 0.4892], ["Si", 0.0, 0.6667, 0.4892], ["Si", 0.0, 0.1667, 0.4892], ["C", 0.1667, 0.6667, 0.4754], ["C", 0.3333, 0.0, 0.4754], ["C", 0.1667, 0.1667, 0.4754], ["C", 0.3333, 0.5, 0.4754], ["C", 0.5, 0.8333, 0.4754], ["C", 0.5, 0.3333, 0.4754], ["C", 0.6667, 0.6667, 0.4754], ["C", 0.8333, 0.0, 0.4754], ["C", 0.6667, 0.1667, 0.4754], ["C", 0.8333, 0.5, 0.4754], ["C", 0.0, 0.8333, 0.4754], ["C", 0.0, 0.3333, 0.4754], ["Si", 0.1667, 0.6667, 0.4341], ["Si", 0.3333, 0.0, 0.4341], ["Si", 0.1667, 0.1667, 0.4341], ["Si", 0.3333, 0.5, 0.4341], ["Si", 0.5, 0.8333, 0.4341], ["Si", 0.5, 0.3333, 0.4341], ["Si", 0.6667, 0.6667, 0.4341], ["Si", 0.8333, 0.0, 0.4341], ["Si", 0.6667, 0.1667, 0.4341], ["Si", 0.8333, 0.5, 0.4341], ["Si", 0.0, 0.8333, 0.4341], ["Si", 0.0, 0.3333, 0.4341], ["C", 1.0, 0.5, 0.4205], ["C", 0.1667, 0.8333, 0.4205], ["C", 0.0, 0.0, 0.4205], ["C", 0.1667, 0.3333, 0.4205], ["C", 0.3333, 0.6667, 0.4205], ["C", 0.3333, 0.1667, 0.4205], ["C", 0.5, 0.5, 0.4205], ["C", 0.6667, 0.8333, 0.4205], ["C", 0.5, 1.0, 0.4205], ["C", 0.6667, 0.3333, 0.4205], ["C", 0.8333, 0.6667, 0.4205], ["C", 0.8333, 0.1667, 0.4205], ["Si", 1.0, 0.5, 0.3791], ["Si", 0.1667, 0.8333, 0.3791], ["Si", 0.0, 0.0, 0.3791], ["Si", 0.1667, 0.3333, 0.3791], ["Si", 0.3333, 0.6667, 0.3791], ["Si", 0.3333, 0.1667, 0.3791], ["Si", 0.5, 0.5, 0.3791], ["Si", 0.6667, 0.8333, 0.3791], ["Si", 0.5, 1.0, 0.3791], ["Si", 0.6667, 0.3333, 0.3791], ["Si", 0.8333, 0.6667, 0.3791], ["Si", 0.8333, 0.1667, 0.3791], ["C", 0.1667, 0.6667, 0.3653], ["C", 0.3333, 0.0, 0.3653], ["C", 0.1667, 0.1667, 0.3653], ["C", 0.3333, 0.5, 0.3653], ["C", 0.5, 0.8333, 0.3653], ["C", 0.5, 0.3333, 0.3653], ["C", 0.6667, 0.6667, 0.3653], ["C", 0.8333, 0.0, 0.3653], ["C", 0.6667, 0.1667, 0.3653], ["C", 0.8333, 0.5, 0.3653], ["C", 0.0, 0.8333, 0.3653], ["C", 0.0, 0.3333, 0.3653], ["H", 0.1667, 0.6667, 0.3419], ["H", 0.3333, 0.0, 0.3419], ["H", 0.1667, 0.1667, 0.3419], ["H", 0.3333, 0.5, 0.3419], ["H", 0.5, 0.8333, 0.3419], ["H", 0.5, 0.3333, 0.3419], ["H", 0.6667, 0.6667, 0.3419], ["H", 0.8333, 0.0, 0.3419], ["H", 0.6667, 0.1667, 0.3419], ["H", 0.8333, 0.5, 0.3419], ["H", 0.0, 0.8333, 0.3419], ["H", 0.0, 0.3333, 0.3419], ["Si", 0.0, 0.5013, 0.9973], ["Si", 0.1669, 0.8326, 0.9985], ["Si", 0.9977, 0.9932, 0.001], ["Si", 0.1635, 0.3332, 0.9992], ["Si", 0.3306, 0.6676, 0.9993], ["Si", 0.3357, 0.1683, 0.9973], ["Si", 0.4942, 0.5025, 1.0], ["Si", 0.6633, 0.8312, 0.0118], ["Si", 0.5048, 0.0027, 0.9987], ["Si", 0.6663, 0.3343, 0.9987], ["Si", 0.8307, 0.6664, 0.999], ["Si", 0.8321, 0.1649, 0.0001], ["C", 0.1649, 0.6663, 0.0131], ["C", 0.3352, 0.0009, 0.012], ["C", 0.1658, 0.1653, 0.0124], ["C", 0.3292, 0.5004, 0.0138], ["C", 0.4974, 0.8335, 0.0145], ["C", 0.4996, 0.3358, 0.0126], ["C", 0.6648, 0.6647, 0.0147], ["C", 0.8328, 0.999, 0.0152], ["C", 0.6673, 0.1683, 0.0135], ["C", 0.8331, 0.5009, 0.0124], ["C", 0.9994, 0.8295, 0.0138], ["C", 0.9977, 0.3333, 0.013], ["Si", 0.1654, 0.6657, 0.0543], ["Si", 0.3338, 0.0007, 0.0539], ["Si", 0.1674, 0.1664, 0.0542], ["Si", 0.3315, 0.4992, 0.0547], ["Si", 0.4979, 0.8333, 0.0562], ["Si", 0.4993, 0.333, 0.0542], ["Si", 0.6665, 0.6649, 0.0564], ["Si", 0.8343, 0.001, 0.0566], ["Si", 0.6667, 0.1678, 0.0546], ["Si", 0.8342, 0.5003, 0.0541], ["Si", 0.0007, 0.832, 0.0548], ["Si", 0.9995, 0.3342, 0.0544], ["C", 0.1667, 0.5, 0.0687], ["C", 0.3333, 0.8333, 0.0687], ["C", 0.1667, 1.0, 0.0687], ["C", 0.3333, 0.3333, 0.0687], ["C", 0.5, 0.6667, 0.0687], ["C", 0.5, 0.1667, 0.0687], ["C", 0.6667, 0.5, 0.0687], ["C", 0.8333, 0.8333, 0.0687], ["C", 0.6667, 1.0, 0.0687], ["C", 0.8333, 0.3333, 0.0687], ["C", 0.0, 0.6667, 0.0687], ["C", 0.0, 0.1667, 0.0687], ["Si", 0.1667, 0.5, 0.1101], ["Si", 0.3333, 0.8333, 0.1101], ["Si", 0.1667, 1.0, 0.1101], ["Si", 0.3333, 0.3333, 0.1101], ["Si", 0.5, 0.6667, 0.1101], ["Si", 0.5, 0.1667, 0.1101], ["Si", 0.6667, 0.5, 0.1101], ["Si", 0.8333, 0.8333, 0.1101], ["Si", 0.6667, 1.0, 0.1101], ["Si", 0.8333, 0.3333, 0.1101], ["Si", 0.0, 0.6667, 0.1101], ["Si", 0.0, 0.1667, 0.1101], ["C", 0.1667, 0.6667, 0.1239], ["C", 0.3333, 0.0, 0.1239], ["C", 0.1667, 0.1667, 0.1239], ["C", 0.3333, 0.5, 0.1239], ["C", 0.5, 0.8333, 0.1239], ["C", 0.5, 0.3333, 0.1239], ["C", 0.6667, 0.6667, 0.1239], ["C", 0.8333, 0.0, 0.1239], ["C", 0.6667, 0.1667, 0.1239], ["C", 0.8333, 0.5, 0.1239], ["C", 0.0, 0.8333, 0.1239], ["C", 0.0, 0.3333, 0.1239], ["Si", 0.1667, 0.6667, 0.1652], ["Si", 0.3333, 0.0, 0.1652], ["Si", 0.1667, 0.1667, 0.1652], ["Si", 0.3333, 0.5, 0.1652], ["Si", 0.5, 0.8333, 0.1652], ["Si", 0.5, 0.3333, 0.1652], ["Si", 0.6667, 0.6667, 0.1652], ["Si", 0.8333, 0.0, 0.1652], ["Si", 0.6667, 0.1667, 0.1652], ["Si", 0.8333, 0.5, 0.1652], ["Si", 0.0, 0.8333, 0.1652], ["Si", 0.0, 0.3333, 0.1652], ["C", 1.0, 0.5, 0.1788], ["C", 0.1667, 0.8333, 0.1788], ["C", 0.0, 0.0, 0.1788], ["C", 0.1667, 0.3333, 0.1788], ["C", 0.3333, 0.6667, 0.1788], ["C", 0.3333, 0.1667, 0.1788], ["C", 0.5, 0.5, 0.1788], ["C", 0.6667, 0.8333, 0.1788], ["C", 0.5, 1.0, 0.1788], ["C", 0.6667, 0.3333, 0.1788], ["C", 0.8333, 0.6667, 0.1788], ["C", 0.8333, 0.1667, 0.1788], ["Si", 1.0, 0.5, 0.2203], ["Si", 0.1667, 0.8333, 0.2203], ["Si", 0.0, 0.0, 0.2203], ["Si", 0.1667, 0.3333, 0.2203], ["Si", 0.3333, 0.6667, 0.2203], ["Si", 0.3333, 0.1667, 0.2203], ["Si", 0.5, 0.5, 0.2203], ["Si", 0.6667, 0.8333, 0.2203], ["Si", 0.5, 1.0, 0.2203], ["Si", 0.6667, 0.3333, 0.2203], ["Si", 0.8333, 0.6667, 0.2203], ["Si", 0.8333, 0.1667, 0.2203], ["C", 0.1667, 0.6667, 0.2341], ["C", 0.3333, 0.0, 0.2341], ["C", 0.1667, 0.1667, 0.2341], ["C", 0.3333, 0.5, 0.2341], ["C", 0.5, 0.8333, 0.2341], ["C", 0.5, 0.3333, 0.2341], ["C", 0.6667, 0.6667, 0.2341], ["C", 0.8333, 0.0, 0.2341], ["C", 0.6667, 0.1667, 0.2341], ["C", 0.8333, 0.5, 0.2341], ["C", 0.0, 0.8333, 0.2341], ["C", 0.0, 0.3333, 0.2341], ["H", 0.1667, 0.6667, 0.2575], ["H", 0.3333, 0.0, 0.2575], ["H", 0.1667, 0.1667, 0.2575], ["H", 0.3333, 0.5, 0.2575], ["H", 0.5, 0.8333, 0.2575], ["H", 0.5, 0.3333, 0.2575], ["H", 0.6667, 0.6667, 0.2575], ["H", 0.8333, 0.0, 0.2575], ["H", 0.6667, 0.1667, 0.2575], ["H", 0.8333, 0.5, 0.2575], ["H", 0.0, 0.8333, 0.2575], ["H", 0.0, 0.3333, 0.2575], ["La", 0.3044, 0.6203, 0.7752], ["O", 0.3572, 0.3321, 0.6778], ["O", 0.8012, 0.5026, 0.8298], ["La", 0.2674, 0.3671, 0.8567], ["La", 0.8298, 0.3635, 0.666], ["La", 0.1821, 0.68, 0.6706], ["La", 0.6069, 0.2302, 0.8572], ["O", 0.1542, 0.8343, 0.6364], ["O", 0.6669, 0.333, 0.963], ["O", 0.0653, 0.5861, 0.7687], ["O", 0.5114, 0.804, 0.9109], ["O", 0.2231, 0.9152, 0.6935], ["O", 0.3858, 0.4342, 0.7549], ["O", 0.5231, 0.9949, 0.9636], ["O", 0.3661, 0.8431, 0.7417], ["O", 0.3953, 0.9943, 0.8686], ["La", 0.4363, 0.1058, 0.6692], ["B", 0.5281, 0.6935, 0.9], ["O", 0.0019, 0.5012, 0.9613], ["O", 0.3399, 0.6868, 0.9642], ["O", 0.5644, 0.9073, 0.7085], ["La", 0.3605, 0.9186, 0.9255], ["O", 0.8087, 0.6681, 0.9637], ["La", 0.9246, 0.3924, 0.7408], ["O", 0.6922, 0.1357, 0.8931], ["B", 0.2225, 0.8251, 0.8072], ["La", 0.0881, 0.2024, 0.6818], ["O", 0.74, 0.4629, 0.7581], ["La", 0.7831, 0.9291, 0.7297], ["O", 0.6422, 0.3079, 0.6344], ["La", 0.5163, 0.3548, 0.7932], ["O", 0.1329, 0.3528, 0.762], ["O", 0.2385, 0.2282, 0.7853], ["O", 0.8323, 0.9819, 0.6761], ["La", 0.1533, 0.946, 0.8594], ["O", 0.6594, 0.6417, 0.8005], ["La", 0.9491, 0.8016, 0.675], ["O", 0.3379, 0.2019, 0.634], ["O", 0.1659, 0.9594, 0.9093], ["La", 0.546, 0.7082, 0.6694], ["O", 0.8405, 0.8653, 0.7802], ["O", 0.0805, 0.1171, 0.8462], ["B", 0.6918, 0.7679, 0.7859], ["O", 0.9362, 0.7381, 0.872], ["La", 0.6938, 0.6322, 0.8558], ["La", 0.5789, 0.4332, 0.72], ["B", 0.4275, 0.8119, 0.7184], ["O", 0.0192, 0.5083, 0.6349], ["O", 0.9995, 0.337, 0.6967], ["La", 0.9774, 0.7263, 0.9261], ["O", 0.8226, 0.6636, 0.6365], ["O", 0.3422, 0.177, 0.9615], ["O", 0.4955, 0.9903, 0.6363], ["O", 0.355, 0.6777, 0.7047], ["La", 0.7253, 0.8868, 0.945], ["O", 0.8884, 0.9922, 0.9122], ["O", 0.3168, 0.3377, 0.9064], ["O", 0.6379, 0.6693, 0.9087], ["O", 0.8423, 0.1391, 0.6356], ["La", 0.2177, 0.9865, 0.7422], ["O", 0.7635, 0.4454, 0.8977], ["La", 0.9055, 0.6516, 0.7902], ["O", 0.1484, 0.7395, 0.8312], ["La", 0.988, 0.5287, 0.8625], ["La", 0.8267, 0.2983, 0.9294], ["O", 0.9497, 0.589, 0.6927], ["O", 0.1646, 0.8325, 0.9628], ["La", 0.4227, 0.7904, 0.8507], ["B", 0.2516, 0.334, 0.7661], ["O", 0.4864, 0.3724, 0.8453], ["O", 0.6642, 0.8453, 0.8492], ["O", 0.634, 0.2808, 0.6977], ["B", 0.8318, 0.9992, 0.6455], ["La", 0.5446, 0.4127, 0.9306], ["O", 0.4765, 0.4761, 0.635], ["O", 0.5602, 0.1777, 0.8084], ["O", 0.1563, 0.8863, 0.792], ["O", 0.3599, 0.8482, 0.8017], ["O", 0.6992, 0.6882, 0.7032], ["La", 0.1324, 0.1393, 0.9322], ["O", 0.8289, 0.1391, 0.965], ["O", 0.0346, 0.0183, 0.7192], ["O", 0.8096, 0.1372, 0.7574], ["La", 0.845, 0.0711, 0.8683], ["O", 0.9716, 0.002, 0.6348], ["O", 0.1653, 0.6824, 0.9018], ["La", 0.978, 0.1442, 0.7968], ["O", 0.3498, 0.669, 0.636], ["O", 0.5925, 0.7992, 0.7736], ["B", 0.3523, 0.3422, 0.6466], ["O", 0.293, 0.5549, 0.8244], ["O", 0.1612, 0.336, 0.9636], ["La", 0.2299, 0.5221, 0.9277], ["O", 0.4438, 0.1734, 0.7492], ["O", 0.0324, 0.3634, 0.8944], ["O", 0.887, 0.2312, 0.8293], ["O", 0.4262, 0.6015, 0.8802], ["O", 0.4964, 0.5264, 0.965], ["La", 0.5608, 0.0451, 0.7701], ["O", 0.2085, 0.3346, 0.6361], ["O", 0.7011, 0.8708, 0.6328], ["O", 0.9715, 0.9713, 0.9661]]}, "definitions": "The barrier for holes is the channel's valence edge less the insulator's, and that for electrons is the insulator's conduction edge less the channel's. By our own rule, the glass's valence edge passes over one filled level for every 20 anions, which in oxides usually puts it 0.2 to 0.7 eV under the highest, and with nitrogen can put it further. Its conduction edge passes over up to as many empty levels that are spread over fewer than ten atoms.", "notes_on_the_results": {"known_limit": "Against 12 measured cases on GaN and SiC, ten of this method's conduction edges were within about 0.8 eV, as often high as low. MgO's was about 3 eV too low, and that of an oxide of Al and Ti 1.5 eV too high. So a change in the barrier for electrons between insulators was no better than predicting none. "}, "run_times": ["r²SCAN and HSE06 on the channel's crystal (8 atoms): 8 s on 16 vCPUs (Intel Xeon).", "melt, quench and vibrations of the glass with PET-MAD, 6 runs (100 atoms): 1,336 to 2,156 s each on 4 vCPUs (AMD EPYC).", "r²SCAN relaxation of the glass in the DFT code, 6 runs (100 atoms): 276 to 1,097 s each on 16 vCPUs (AMD EPYC, Intel Xeon).", "levels of the glass in the DFT code, once with HSE06 and twice with dielectric-dependent PBE0, 6 runs (100 atoms): 235 to 538 s each on 16 vCPUs (AMD EPYC, Intel Xeon).", "melt and quench of the insulator on the channel with PET-MAD, 10 runs (270 atoms): 1,146 to 1,769 s each on 16 vCPUs (AMD EPYC).", "r²SCAN relaxation of the stack in the DFT code, 10 runs (366 atoms): 271 to 1,052 s each on 16 vCPUs (AMD EPYC, Intel Xeon)."]}